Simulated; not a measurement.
{"formula": "Ca2GaAlO5", "space_group": "Ima2", "property": "Seebeck coefficient against doping and temperature", "of": {"carriers": "holes"}, "method": {"name": "Boltzmann equation at a constant relaxation time, on r²SCAN's bands with spin–orbit coupling", "program": "The DFT code and BoltzTraP2 26.3.1", "known_error": "In our only tests with gaps over 1 eV in r²SCAN, on three oxides and TiCoSb, whose gaps reach 2.2 eV, it fell short of all 14 measured coefficients, typically by a third."}, "notes": ["BoltzTraP2 interpolated the bands from 176 k-points that symmetry leaves distinct, and misses further points near the edges by about 1 meV.", "Each mass is that of one parabolic band with as many holes and the same conductivity or Seebeck coefficient.", "While one sign of carrier conducts, the coefficient depends on how the relaxation time changes with energy, and not on its length. The second set of values has scattering in proportion to the density of states, which in doped crystals missed measurements by more, nearly always falling short, and sometimes had the wrong sign.", "The highest power factor is sought among the dopings of 10¹⁷ to 10²¹ per cm³ that give the coefficient the carriers' own sign, and leave the Fermi level within 0.5 eV of the gap.", "Doping only moves the Fermi level in the static crystal's bands, which is crude at 10²¹ per cm³. Phonon drag and polarons are left out, and whether the crystal can be so doped or so heated isn't calculated.", "The remaining notes are on the crystal's structure and ground state.", "The gap in r²SCAN is typically 20 to 30% too narrow, by our tests."], "caution": "Some of these results are doubtful; see the notes after them.", "structure": {"cell": {"a": 14.725, "b": 5.388, "c": 5.236}, "sites": [["Ca", "8c", 0.1056, 0.0222, 0], ["Ga", "4b", 0.25, 0.5685, 0.0443], ["Al", "4a", 0, 0, 0.4926], ["O", "4b", 0.25, 0.6117, 0.4026], ["O", "8c", 0.0095, 0.7475, 0.2435], ["O", "8c", 0.1375, 0.0549, 0.4733]], "relaxed_in": "r²SCAN", "starting_structure": "a calculated one from the Open Quantum Materials Database"}, "values": {"net_doping_per_cm3": [1e+18, 1e+19, 1e+20, 1e+21], "seebeck_coefficient_microvolt_per_K": {"300 K": [593, 394, 197, 40], "600 K": [655, 457, 259, 80], "900 K": [695, 497, 299, 115]}, "seebeck_coefficient_with_scattering_by_density_of_states_microvolt_per_K": {"300 K": [584, 386, 190, 29], "600 K": [642, 443, 245, 58], "900 K": [673, 474, 276, 81]}, "seebeck_coefficient_by_axis_microvolt_per_K": {"a": {"300 K": [593, 396, 210, 78], "600 K": [724, 530, 342, 213], "900 K": [975, 797, 606, 453]}, "b": {"300 K": [589, 391, 193, 32], "600 K": [646, 448, 250, 65], "900 K": [680, 481, 283, 92]}, "c": {"300 K": [595, 396, 199, 44], "600 K": [659, 461, 264, 87], "900 K": [702, 504, 306, 124]}}, "conductivity_over_relaxation_time_1e18_per_ohm_m_s": {"300 K": [0.021, 0.21, 2.1, 18], "600 K": [0.02, 0.2, 2.0, 18], "900 K": [0.019, 0.19, 1.8, 17]}, "conductivity_over_relaxation_time_by_axis_1e18_per_ohm_m_s": {"a": {"300 K": [2e-06, 2e-05, 0.00019, 0.0031], "600 K": [2.4e-06, 2.4e-05, 0.00025, 0.0042], "900 K": [4.8e-06, 5e-05, 0.00053, 0.01]}, "b": {"300 K": [0.022, 0.22, 2.2, 17], "600 K": [0.02, 0.2, 2.0, 16], "900 K": [0.018, 0.18, 1.8, 14]}, "c": {"300 K": [0.04, 0.4, 4.0, 37], "600 K": [0.039, 0.39, 3.9, 37], "900 K": [0.038, 0.38, 3.8, 36]}}, "fermi_level_below_the_valence_band_top_eV": {"300 K": [-0.13, -0.07, 0.0, 0.18], "600 K": [-0.29, -0.17, -0.04, 0.17], "900 K": [-0.47, -0.29, -0.11, 0.15]}, "conductivity_mass_in_electron_masses": {"300 K": [1.4, 1.4, 1.4, 1.6], "600 K": [1.4, 1.4, 1.4, 1.6], "900 K": [1.5, 1.5, 1.5, 1.7]}, "seebeck_mass_in_electron_masses": {"300 K": [2.2, 2.1, 2.0, 1.3], "600 K": [1.7, 1.7, 1.7, 1.4], "900 K": [1.6, 1.6, 1.6, 1.4]}, "highest_power_factor_over_relaxation_time_1e10_W_per_m_K2_s": {"300 K": 8.2, "600 K": 16, "900 K": 24}, "doping_at_that_power_factor_per_cm3": {"300 K": 1e+20, "600 K": 3e+20, "900 K": 5e+20}, "seebeck_coefficient_at_that_power_factor_microvolt_per_K": {"300 K": 168, "600 K": 169, "900 K": 165}, "gap_of_these_bands_eV": 3.44}, "ground_state": {"method": "r²SCAN", "program": "dft", "energy_above_hull_meV_per_atom": 0, "magnetic_order": "none"}, "notes_on_the_results": {"notes": ["The bands have a gap of 3.44 eV, against a gap of 3.44 eV without spin–orbit coupling.", "Within 0.3 eV of their top, the valence bands have maxima at Γ (one valley).", "The values without an axis are for grains of all orientations side by side. It can conduct under 5% as well along a as it does at best, so the coefficient there is of little use."]}, "run_times": {"this_property": ["r²SCAN+SOC single point with band energies, 3 runs (18 atoms, 72 k-points): from 29 s (bands at 40 k-points) to 38 s (bands at 102 k-points) on 16 vCPUs (AMD EPYC), summing to 1.7 min.", "BoltzTraP2, band interpolation and Boltzmann transport (18 atoms, 16 bands, 176 irreducible k-points): 6 s on 4 vCPUs (AMD EPYC).", "BoltzTraP2, band interpolation and search for valleys (18 atoms, 16 bands, 176 irreducible k-points): 2 s on 4 vCPUs (AMD EPYC).", "Together these used 28 vCPU-minutes."]}}